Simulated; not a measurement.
{"formula": "Ca2SnN", "space_group": "P2_1/m", "property": "relaxed structure and formation energy", "method": {"name": "r²SCAN", "program": "dft", "known_error": "On compounds other than oxides and halides in our tests, it missed measured formation enthalpies by 0.06 eV per atom and volumes by 1.6% on average. Its competing phases and elements may have used any of our builds. Put on one zero, their energies agreed within 0.13 meV per atom in nine of ten, but about one magnetic run in fifty ended in another state."}, "notes": ["A learned potential took the relaxation's first steps, and DFT finished it. No distortion of lower symmetry was looked for, except any that an order of spins or orbitals brings, so the crystal may be unstable against one.", "The states at the Fermi level are averaged over about 0.1 eV.", "A label such as Ca1 counts that element's sites, in the structure's order.", "The formation energy is relative to fcc Ca, grey Sn and N₂ molecules."], "values": {"formation_energy_eV_per_atom": -0.819, "energy_above_hull_meV_per_atom": 64, "cohesive_energy_eV_per_atom": 3.87, "band_gap_eV": 0.0, "states_at_fermi_level_per_eV_per_atom": 0.18, "unenhanced_sommerfeld_coefficient_mJ_per_K2_per_mol_of_atoms": 0.42, "density_g_per_cm3": 3.86, "volume_Å3_per_atom": 22.89, "magnetic_order": "antiferromagnetic", "kind_of_order_is_decided_in_this_method": true, "net_moment_μB_per_formula_unit": 0.0, "formation_energy_with_spin_orbit_eV_per_atom": -0.821, "band_gap_with_spin_orbit_eV": 0.0, "states_at_fermi_level_with_spin_orbit_per_eV_per_atom": 0.19, "dimensions_of_bonding": 3, "is_polar": false, "nearest_neighbours_Å": {"Ca–N": 2.39, "Sn–Sn": 3.04}, "neighbours": {"Ca1": "3 N (2 at 2.41 and 1 at 2.43 Å), 9 Ca at 3.22 to 3.60 Å and 3 Sn (2 at 3.66 and 1 at 3.70 Å)", "Ca2": "3 N (1 at 2.39 and 2 at 2.42 Å), 3 Ca (2 at 3.19 and 1 at 3.22 Å) and 3 Sn (2 at 3.44 and 1 at 3.48 Å)", "Sn": "4 Sn (2 at 3.04 and 2 at 3.59 Å, the nearest two 72° apart) and 6 Ca at 3.44 to 3.70 Å", "N": "6 Ca at 2.39 to 2.43 Å [NCa₆ octahedron, angles 83 to 97°]"}, "lowest_mixture_of_other_formulas": [{"formula": "Ca7Sn3N2", "space_group": "Cmmm", "share_of_atoms": 0.562, "formation_energy_eV_per_atom": -0.953, "structure_is_from": "Alexandria"}, {"formula": "Ca2SnN2", "space_group": "Cmce", "share_of_atoms": 0.391, "formation_energy_eV_per_atom": -0.824, "structure_is_from": "the Materials Project"}, {"formula": "CaSn2", "space_group": "R-3m", "share_of_atoms": 0.047, "formation_energy_eV_per_atom": -0.548, "structure_is_by_analogy": true}], "energy_above_that_mixture_meV_per_atom": 64}, "structure": {"cell": {"a": 6.179, "b": 3.59, "c": 8.534, "beta": 104.68}, "sites": [["Ca", "2e", 0.0266, 0.25, 0.3448], ["Ca", "2e", 0.4643, 0.25, 0.6456], ["Sn", "2e", 0.3044, 0.25, 0.0083], ["N", "2e", 0.755, 0.25, 0.5061]], "relaxed_in": "r²SCAN", "before_relaxation": {"source": "a calculated one from the Alexandria database", "space_group": "P2_1/m", "cell": {"a": 6.117, "b": 3.615, "c": 8.737, "beta": 105.98}, "sites": [["Ca", "2e", 0.0215, 0.25, 0.3466], ["Ca", "2e", 0.4704, 0.25, 0.6459], ["Sn", "2e", 0.3007, 0.25, 0.0133], ["N", "2e", 0.7549, 0.25, 0.5053]]}}, "notes_on_the_results": {"notes": ["The values with spin–orbit coupling rest on a further run, with no atom moved and the spins started along c. All the others leave it out. The coupling's change in the states at the Fermi level is only rough, above all near a band's edge, since its tetrahedra aren't corrected for the bands' curvature.", "The hull is built from a list of measured and predicted phases of these elements, in the same method. Most of those were relaxed by a learned potential and then loosely by DFT, which in a few left the potential's cell as it was. Unlike the crystal, the competing phases and elements weren't searched for opposed orders of spins that no one atom holds, which could lower some of them.", "Through its 3 N, each Ca shares edges with 3 Ca, and corners with 9 Ca (Ca–N–Ca 94 to 180°). That count leaves out Sn.", "Another structure of this formula, one from Alexandria in space group Cmcm, lies 50 meV per atom below the crystal. That structure has a formation energy of −0.870 eV per atom and 21.6 Å³ per atom, and is listed with 8 atoms in its primitive cell. On its own mesh of k-points, that structure's gap is zero in r²SCAN.", "Each spin is spread over several atoms or lies between them. The spin density's absolute value adds up to 0.49 μB per formula unit, and the moments within atomic spheres, without their signs, to 0.16. The state that counts as parallel spins has a net moment of 0.50 μB per formula unit. DFT often gives a metal weak moments that the real one lacks, so this one's may not be real.", "Its electrons could fill whole bands, but these overlap the next by at least 0.82 eV.", "Another opposed order of its spins, which wasn't relaxed, may lie as low, and would have somewhat different moments and bands."]}, "run_times": {"relaxation_and_ground_state": ["The learned potential PET-MAD, first guess at the structure, which DFT may not use (8 atoms): 15 s on 4 vCPUs (Intel Xeon).", "r²SCAN single point, 7 runs (8 atoms): from 9 s (48 k-points, spin-polarised) to 25 s (168 k-points, spin-polarised, light settings) on 4 vCPUs (AMD EPYC), summing to 1.7 min.", "r²SCAN single point, 6 runs: from 6 s (8 atoms, 486 k-points) to 13 s (16 atoms, 84 k-points, spin-polarised, light settings) on 16 vCPUs (AMD EPYC), summing to 67 s.", "r²SCAN relaxation, 4 runs (8 atoms): from 13 s (216 k-points, 6 steps) to 24 s (490 k-points, spin-polarised, 4 steps) on 16 vCPUs (AMD EPYC), summing to 76 s.", "r²SCAN single point, 27 runs (spin-polarised): from 12 s (8 atoms, 96 k-points, light settings) to 3.9 min (16 atoms, 240 k-points) on 4 vCPUs (Intel Xeon), summing to 25 min.", "r²SCAN single point, 2 runs (16 atoms, 576 k-points, spin-polarised): 1.8 to 1.9 min each on 16 vCPUs (Intel Xeon).", "r²SCAN single point with band energies (16 atoms, 240 k-points, bands at 201 k-points, spin-polarised): 93 s on 16 vCPUs (Intel Xeon).", "r²SCAN single point with density of states (16 atoms, 48 k-points, 384-point k-mesh for the density of states, spin-polarised): 1.8 min on 4 vCPUs (Intel Xeon).", "r²SCAN+SOC single point with density of states (16 atoms, 48 k-points, 384-point k-mesh for the density of states): 5.3 min on 16 vCPUs (Intel Xeon).", "Together these used 5.4 vCPU-hours."]}}